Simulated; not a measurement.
{"formula": "Ti2TaPt3", "space_group": "Imma", "property": "electric field gradients and quadrupole couplings", "method": {"name": "r²SCAN", "program": "dft", "known_error": "These runs use the DFT code's usual PAW data, as the ground state did."}, "notes": ["The gradients are for atoms at rest. Vzz is the tensor's principal value of largest size. A coupling is the size of eQVzz/h, for the isotope's tabulated quadrupole moment Q (Stone, IAEA, INDC(NDS)-0833, 2021). A site's number counts its element's sites in the structure's order.", "Spin–orbit coupling is left out, which can move the gradients at and beside Ta and Pt. In our tests it moved some heavy elements' by next to nothing, and Bi's in Bi₂Se₃ by over half.", "The gradients are those of the magnetic state, whose order, uneven filling of the orbitals or slight distortion can give a site a gradient or an asymmetry that the structure's symmetry forbids. Where it makes a site's atoms differ, the largest is given. An NQR line leaves out the hyperfine field of that order, which would split it.", "The remaining notes are on the crystal's structure and ground state.", "r²SCAN can give a metal moments that are too large, or that the real one lacks, and can choose the wrong order."], "caution": "Some of these results are doubtful; see the notes after them.", "values": {"sites": {"Ti1": {"Vzz_1e21_V_per_m2": -0.48, "asymmetry": 0.8, "isotope": "49Ti", "quadrupole_coupling_size_MHz": 2.87, "highest_NQR_line_MHz": 0.573}, "Ti2": {"Vzz_1e21_V_per_m2": 0.69, "asymmetry": 0.16, "isotope": "49Ti", "quadrupole_coupling_size_MHz": 4.11, "highest_NQR_line_MHz": 0.879}, "Ta": {"Vzz_1e21_V_per_m2": -3.01, "asymmetry": 0.86, "isotope": "181Ta", "quadrupole_coupling_size_MHz": 231, "highest_NQR_line_MHz": 45.5}, "Pt1": {"Vzz_1e21_V_per_m2": -10.0, "asymmetry": 0.06, "Vzz_axis": "at 55° to its shortest bond (to Ti)"}, "Pt2": {"Vzz_1e21_V_per_m2": -10.3, "asymmetry": 0.07, "Vzz_axis": "at 46° to its shortest bond (to Ti)"}}}, "structure": {"cell": {"a": 3.974, "b": 7.929, "c": 11.888}, "sites": [["Ti", "4e", 0, 0.25, 0.1659], ["Ti", "4e", 0, 0.25, 0.5025], ["Ta", "4e", 0, 0.25, 0.8313], ["Pt", "4a", 0, 0, 0], ["Pt", "8h", 0, 0.0047, 0.3339]], "relaxed_in": "r²SCAN", "starting_structure": "a calculated one from the Alexandria database"}, "ground_state": {"method": "r²SCAN", "program": "dft", "energy_above_hull_meV_per_atom": 22, "magnetic_order": "ferromagnetic", "kind_of_order_is_decided_in_this_method": false}, "notes_on_the_results": {"notes": ["By Löwdin's projections in the DFT code, Pt1's d orbitals hold 8.88 electrons, and dxy + dx²−y² − (dxz + dyz)/2 − dz² is 0.00, with z along the axis of Vzz; Pt2's d orbitals hold 8.87 electrons, and dxy + dx²−y² − (dxz + dyz)/2 − dz² is +0.01, with z along the axis of Vzz. These counts move charge from anions to cations, so they compare only between sites with like neighbours, and to about 0.03 electron. A positive imbalance makes Vzz more positive, but uneven p orbitals, which aren't counted, often outweigh it.", "The gradient at Pt1 and Pt2 is what is left of large parts that cancel.", "At Ti1, Ti2 and Ta, a coarser mesh of k-points may change the gradient by up to a quarter, or by 0.04 × 10²¹ V/m² where it is small.", "We haven't compared a gradient at Pt1 and Pt2 with measurement, so the known error doesn't cover it.", "Where the asymmetry is near 1, Vzz's sign and axis say little.", "The remaining notes are on the crystal's structure and ground state.", "The magnetic order is undecided, since the lowest states are too close to rank with confidence."]}, "run_times": {"this_property": ["r²SCAN single point with electric field gradients (12 atoms, 1,080 k-points, spin-polarised): 2.3 min on 16 vCPUs (Intel Xeon).", "r²SCAN single point with electric field gradients on a coarser k-mesh as a check (12 atoms, 540 k-points, spin-polarised): 3.1 min on 4 vCPUs (Intel Xeon).", "r²SCAN single point (12 atoms, 540 k-points, spin-polarised): 66 s on 16 vCPUs (AMD EPYC).", "Together these used 67 vCPU-minutes."]}}